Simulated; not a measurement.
{"formula": "Cr2GaC", "space_group": "P6_3/mmc", "property": "the elastic constants, and the bulk, shear and Young's moduli", "method": {"name": "small strains, starting from the crystal as relaxed in BEEF-vdW", "program": "VASP 6.6.1", "run_in": "BEEF-vdW", "as_run": ["VASP strained the relaxed crystal, in BEEF-vdW."], "in_general": "The cell is strained slightly along each independent direction, its atoms are relaxed, and the elastic constants are read from the stresses, in the ground state's own method and magnetic order. The moduli are Hill's means for a dense polycrystal at 0 K. They say how a perfect crystal gives at first, and nothing of when it yields or breaks. Our DFT code, VASP or ABINIT gives the forces and stresses, and our own scripts fit the constants to them. Outside our DFT code they also relax the atoms, and they correct VASP's stress for its cutoff."}, "notes": ["VASP strained the relaxed crystal, in BEEF-vdW."], "structure": {"cell": {"a": 2.886, "c": 12.595}, "sites": [["Cr", "4f", "1/3", "2/3", 0.5847], ["Ga", "2c", "1/3", "2/3", 0.25], ["C", "2a", 0, 0, 0]], "relaxed_in": "BEEF-vdW", "starting_structure": "a calculated one from the Materials Project"}, "values": {"bulk_modulus_in_GPa": 155, "shear_modulus_in_GPa": 111, "Young's_modulus_in_GPa": 269}, "notes_on_the_results": {"notes": ["Elastic constants in GPa (atoms relaxed under strains of about 2%, x along a and y in the plane of a and b, averaged over magnetic domains): C₁₁ = 293, C₁₂ = 67.8, C₁₃ = 93.9, C₃₃ = 296, C₄₄ = 118.", "A polycrystal, by Hill's mean: bulk modulus 155 GPa, shear modulus 111 GPa, Young's modulus 269 GPa, Poisson's ratio 0.21."]}, "run_times": {"this_calculation": ["The learned potential PET-OMat, finite-difference Hessian to precondition DFT's relaxation, 7 runs (16 atoms): 9 to 10 s each on 4 vCPUs (Intel Xeon), summing to 65 s.", "VASP, BEEF-vdW relaxation in a fixed cell for the elastic constants, 7 runs (16 atoms, 1,200 k-points, spin-polarised): from 38 min (2 steps) to 3.3 h (4 steps) on 32 vCPUs, summing to 15 h.", "Together these used 471 vCPU-hours."]}}